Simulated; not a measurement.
{"step": "CH2OH* → CH2* + OH*", "face": "Mo(111)", "about": "Part of a network of reactions for the thermal atomic layer deposition of Mo on itself. The slab was cut from the crystal at rev-vdW-DF2's lattice (a = 3.149 Å), and is 9.7 Å thick, with its lowest 50% of atoms held. In rev-vdW-DF2 its surface energy is 8% above that of the lowest face that was tried, (110). In rev-vdW-DF2's tests of this slab with Cl, CO and an adatom, a finer k-mesh than the energies' moved an energy of adsorption by up to 0.03 eV (1.5%), a wider cell (where the site was the same) by 0.010 eV (0.6%), and more held layers by 0.06 eV (3.7%), where the percentages are of those energies' mean size.", "method": "Plane-wave PAW DFT in our DFT code. rev-vdW-DF2 made the structures and vibrations, from starts that learned potentials proposed, and r²SCAN+rVV10, optB88-vdW and RPBE are single points on those structures. optB88-vdW is close kin to rev-vdW-DF2, so their agreement shows little, and RPBE has no dispersion, so it binds large fragments too weakly. A star marks what is adsorbed. Each fragment is alone in its cell on a clean face, where a film that grows is crowded and rough. Energies are electronic, with no zero-point energy unless they say so. The slab is Mo84, with its lowest 42 atoms held, in a cell of 1.20 nm² by 25 Å, with a dipole correction. Its k-mesh is 2×2 shifted for structures and 3×3 shifted for energies, which are extrapolated from a Gaussian smearing of 0.2 eV. Each energy had a search for lower electronic states. rev-vdW-DF2's also tested for a magnet, and the other methods have spin only where it found one. Wavenumbers are with the slab held still, so by the reduced mass the stretch of a bond to one of its atoms is too low, by up to about half where that atom is much the lighter. Reactants and products are each at their lowest found, and apart, from runs that aren't among those timed here. Atoms count as bonded within 1.22 times the sum of their covalent radii plus 0.1 Å, and hollows of different stacking aren't told apart.", "search": "The learned potential PET-MAD began 18 scans and 40 guesses with the bonds half made, and refined the lowest, which it also tried at 24 other places. Another learned potential climbed from 32 copies of the lowest tops. DFT tried 4 of the lowest paths, and a lower one may exist. Moves between sites and conformers are taken to be faster than the step. One calculator jumped between all these structures, which is the likely cause of any warning on its trajectory's energy.", "known_errors": ["Against 15 barriers of small molecules on Ru, Rh, Ir and NiAl, derived from measurements (three are those of functionals that match molecular beams, one of them RPBE), the mean absolute error was 0.41 eV (46% of the mean size) in rev-vdW-DF2, 0.50 (55%) in r²SCAN+rVV10, 0.35 (39%) in optB88-vdW and 0.16 (18%) in RPBE. On average rev-vdW-DF2 put the 7 from the gas 0.56 eV (77%) too low, the 5 splittings on the surface 0.29 eV (31%) too low and the 3 recombinations 0.28 eV (22%) too high. In rev-vdW-DF2, 29 differences between them of over 0.2 eV (0.87 on average) were 58% off, and 86% had the right sign. So rev-vdW-DF2 missed our pass mark (0.2 eV and 25%, with differences under 50% off and 85% right in sign). RPBE met it. Trends between faces are barely tested. No measured case had a halogen, a precursor or a large ligand, or was on Mo or a silicide.", "A random 162 steps were searched again on PET-MAD alone, about three times as hard and from another seed. In rev-vdW-DF2 its top was over 0.1 eV lower (about 14% of a typical barrier) in 24, and that much higher in 11. Only 10 of the lower ones were converged saddles that lead to the products, and those were at most 0.5 eV lower.", "As a test of the program alone, VASP made r²SCAN+rVV10 single points on the same structures for 1099 steps of smaller fragments without spin. Its barriers differed from our DFT code's by a mean 0.004 eV (0.6% of their mean size), and by at most 0.03."], "outcome": "The top is a saddle that was converged on DFT's forces, with a negative curvature along its mode. DFT relaxations from its two sides gave the structures before and after it. Those could stop at 0.05 eV/Å, so either may be a shelf and no true minimum.", "top_above_the_reactants_eV": {"rev-vdW-DF2": 0.38, "r²SCAN+rVV10": 0.44, "optB88-vdW": 0.35, "RPBE": 0.35, "range": "0.09 eV, 24% of their mean size (0.09 eV without RPBE)"}, "reaction_energy_eV": {"rev-vdW-DF2": -1.27, "r²SCAN+rVV10": -1.36, "optB88-vdW": -1.31, "RPBE": -1.28, "range": "0.09 eV, 7% of their mean size (0.09 eV without RPBE)", "signs": "agree"}, "rates": {"about": "By transition-state theory, at kT/h over the highest in free energy of the top and the two sides, with no tunnelling, diffusion or count of equivalent paths. Where two fragments meet, a constant is per site, and is to be multiplied by both coverages. The adsorbate's atoms vibrate harmonically on a rigid slab, with imaginary modes and those under 50 cm⁻¹ raised to that, which understates the entropy of what is loosely bound.", "°C": [200, 300, 400], "forward": {"rev-vdW-DF2_zero_point_change_to_the_top_eV": -0.08, "rev-vdW-DF2_prefactor_over_the_top_at_300_°C_per_s": "1.6e+13", "log10_rate_constant_per_s": {"rev-vdW-DF2": [9.9, 10.5, 11.0], "r²SCAN+rVV10": [9.3, 10.0, 10.6], "optB88-vdW": [10.3, 10.8, 11.3], "RPBE": [10.2, 10.8, 11.2], "range": [1.0, 0.8, 0.7], "range_without_RPBE": [1.0, 0.8, 0.7]}}, "backward": {"rev-vdW-DF2_zero_point_change_to_the_top_eV": 0.02, "rev-vdW-DF2_prefactor_over_the_top_at_300_°C_per_s": "6.1e+12", "log10_rate_constant_per_s": {"rev-vdW-DF2": [-5.0, -1.9, 0.2], "r²SCAN+rVV10": [-6.5, -3.2, -0.8], "optB88-vdW": [-5.1, -2.0, 0.2], "RPBE": [-4.8, -1.7, 0.4], "range": [1.7, 1.5, 1.2], "range_without_RPBE": [1.5, 1.3, 1.0]}}}, "in_rev-vdW-DF2": {"apart": {"CH2OH*": "C to 2 Mo; O to 1 Mo", "CH2*": "C to 3 Mo", "OH*": "O to 2 Mo"}, "along_the_path": {"before": {"eV_against_the_top_on_the_structures_mesh": -0.37, "parting_C1–O4_Å": 1.49, "bonded": "C to 2 Mo; O to 1 Mo"}, "top": {"eV_against_the_top_on_the_structures_mesh": 0.0, "parting_C1–O4_Å": 1.9, "bonded": "C to 2 Mo; H to 1 Mo; O to 1 Mo"}, "after": {"eV_against_the_top_on_the_structures_mesh": -1.15, "parting_C1–O4_Å": 3.01, "bonded": "C to 3 Mo; O to 1 Mo"}}, "at_the_top": {"bonds_to_the_slab_Å": {"C1–Mo(s)": [2.13, 2.51], "H2–Mo(s)": [2.16], "O4–Mo(s)": [2.07]}, "own_bonds_Å": {"C1–H2": 1.14, "C1–H3": 1.1, "O4–H5": 0.98}, "bader_charge_e": -0.78, "bader_charges_e": {"C1": -0.32, "H2": -0.04, "H3": 0.05, "O4": -1.01, "H5": 0.54}, "work_function_eV": {"clean": 4.27, "with_it": 4.2}, "d_band_centre_of_the_bonded_atoms_when_clean_eV": -0.13, "largest_move_of_a_slab_atom_Å": 0.15, "wavenumbers_cm-1": "438i 83 127 197 422 455 527 541 763 889 1013 1349 2585 2989 3520", "structure_Å": "C1 0.00 0.00 1.38; H2 0.11 -1.04 1.83; H3 0.34 0.68 2.17; O4 -1.80 0.15 1.97; H5 -2.09 -0.79 1.97; Mo(s) 0.20 0.56 -0.67; Mo(s) 1.01 -1.88 0.06; Mo(s) -2.30 0.98 0.14"}}, "run_times": ["a search for a fragment's poses with the learned potential PET-MAD (89 atoms): 206 s on 16 vCPUs (Intel Xeon).", "a search for a step's saddles with the learned potential PET-MAD (89 atoms): 1,336 s on 16 vCPUs (Intel Xeon).", "rev-vdW-DF2 search for a saddle and its ends in our DFT code, with the learned potential PET-MAD choosing the steps, 2 runs (89 atoms): 819 to 1,350 s each on 16 vCPUs (AMD EPYC).", "rev-vdW-DF2 relaxation of a slab in our DFT code (84 atoms): 71 s on 16 vCPUs (Intel Xeon).", "rev-vdW-DF2 single point on a slab in our DFT code, with a search for lower electronic states, 3 runs (84 to 89 atoms): 55 to 929 s each on 16 vCPUs (AMD EPYC, Intel Xeon).", "r²SCAN+rVV10 single point on a slab in our DFT code, with a search for lower electronic states, 2 runs (84 to 89 atoms): 183 to 669 s each on 16 vCPUs (AMD EPYC, Intel Xeon).", "optB88-vdW single point on a slab in our DFT code, with a search for lower electronic states, 2 runs (84 to 89 atoms): 81 to 140 s each on 16 vCPUs (Intel Xeon).", "RPBE single point on a slab in our DFT code, with a search for lower electronic states, 2 runs (84 to 89 atoms): 65 to 168 s each on 16 vCPUs (AMD EPYC, Intel Xeon).", "searches for saddles and their ends with a learned potential, and not DFT (89 atoms): 18 s on one shared H100.", "rev-vdW-DF2 force constants of an adsorbate by finite differences in our DFT code (89 atoms): 900 s on 16 vCPUs (Intel Xeon)."]}